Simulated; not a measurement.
{"formula": "BaNiPuSe3", "space_group": "Cmcm", "property": "magnetic ground state among collinear orders", "method": {"name": "r²SCAN+rVV10", "program": "dft", "known_error": "On compounds of Ce, Yb and the actinides in our tests, it told rightly whether a magnet has a net moment or is an antiferromagnet in 29 of 41, and gave moments to 30 of 43 that have no magnetic order."}, "notes": ["The moments are spins alone, and a site's is that within a sphere whose radius is about 0.4 of its atom's shortest bond.", "A label such as Se1 counts that element's sites, in the structure's order.", "The values with spin–orbit coupling rest on a further run, with no atom moved and the spins started along c. All the others leave it out. A small change in an actinide's spin doesn't show that the coupling matters little.", "The polarisation is averaged over about 0.1 eV.", "A partly filled 5f shell has several states in r²SCAN, and a calculation can end in one that is up to 0.1 eV per atom above the lowest, with another gap and another ranking of the magnetic orders. In our tests, r²SCAN's volumes for metals with moments on plutonium ran from 6% too small to 10% too large.", "The moments on plutonium are the spins alone, without the orbital moment, which opposes the spin and is usually as large or larger. The real moments on plutonium, and their order, may be quite different, and in many such metals they vanish. With five 5f electrons plutonium's real moment is about 1 μB at most, and with six it is zero, so a larger spin here doesn't mean a larger real moment.", "Without a U, r²SCAN+rVV10 can turn an insulating sulfide or selenide with moments into a metal, as r²SCAN did GaV₄S₈ in our tests, though most such metals had no gap in HSE06 either.", "r²SCAN+rVV10 can give a metal moments that are too large, or that the real one lacks, and can choose the wrong order."], "caution": "Some of these results are doubtful; see the notes after them.", "structure": {"cell": {"a": 4.109, "b": 13.998, "c": 10.552}, "sites": [["Ba", "4c", 0, 0.2576, 0.25], ["Ni", "4c", 0, 0.5303, 0.25], ["Pu", "4a", 0, 0, 0], ["Se", "4c", 0, 0.935, 0.25], ["Se", "8f", 0, 0.3642, 0.5684]], "relaxed_in": "r²SCAN+rVV10", "starting_structure": "a calculated one from the Alexandria database"}, "values": {"magnetic_order": "ferrimagnetic", "kind_of_order_is_decided_in_this_method": false, "net_moment_μB_per_formula_unit": 4.0, "magnetisation_T": 0.31, "site_moments_μB": {"Ni": -0.77, "Pu": 4.61, "Se1": -0.09, "Se2": -0.07}, "spin_polarisation_at_fermi_level_percent": 100, "whole_band_gap_of_the_insulating_spin_eV": 1.29, "with_spin_orbit": {"sizes_of_spin_moments_μB": {"Ni": 0.71, "Pu": 4.4}, "net_spin_moment_μB_per_formula_unit": 3.85}, "without_it_on_the_same_k_points": {"sizes_of_spin_moments_μB": {"Ni": 0.77, "Pu": 4.61}, "net_spin_moment_μB_per_formula_unit": 4.0}, "list_of_orders": [{"order": "the ground state's order (spins opposed in all of the Ni–Pu pairs at 3.37 Å, none of the Pu–Pu pairs at 4.11 Å, none at 5.28 Å, all of the Ni–Pu pairs at 7.08 Å and none of the Pu–Pu pairs at 7.29 Å)", "energy_meV_per_magnetic_atom": 0}, {"order": "spins opposed in all of the Ni–Pu pairs at 3.37 Å, none of the Pu–Pu pairs at 4.11 Å, none at 5.28 Å, none of the Ni–Pu pairs at 7.08 Å and all of the Pu–Pu pairs at 7.29 Å", "energy_meV_per_magnetic_atom": 1.6}, {"order": "spins opposed in half of the Ni–Pu pairs at 3.37 Å, none of the Pu–Pu pairs at 4.11 Å, all at 5.28 Å, half of the Ni–Pu pairs at 7.08 Å and none of the Pu–Pu pairs at 7.29 Å", "energy_meV_per_magnetic_atom": 45}]}, "ground_state": {"method": "r²SCAN+rVV10", "program": "dft", "energy_above_hull_meV_per_atom": 17}, "notes_on_the_results": {"notes": ["By their coarse meshes of k-points, the list's energies can be several meV off.", "The magnetic order is undecided, since the lowest states are too close to rank with confidence. One of them has opposed spins and no net moment, and the values are for another. Spins are opposed in all of the Ni–Pu pairs at 3.37 Å and in none of the Ni–Ni pairs at 4.11 Å. The pairs that Se bridges at over 140° are Pu–Se–Pu at 5.28 Å (142°), all parallel.", "This is the lowest state found from 13 collinear starts. The list's distances and energies, per Ni or Pu atom, are from rougher runs with fewer k-points, on the structure relaxed from parallel spins. Some spins of a parallel start turned over by themselves, so there is no relaxed parallel state to compare with. The list leaves out further states, from +51 up.", "It is a half-metal, with its gap in the minority spin. DFT can miss strong correlation in the 5f bands of plutonium, so the real states at the Fermi level may be quite different."]}}